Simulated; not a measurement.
{"formula": "TlCu2AsBr6", "space_group": "R-3", "property": "refractive index and optical absorption", "method": {"name": "r²SCAN+rVV10 by independent particles, moved to HSE06's gap, without excitons, local fields, phonons or spin–orbit coupling", "program": "dft", "known_error": "In our tests on 54 crystals with direct gaps over 1.2 eV, it missed the refractive index measured below the gap by 3% on average, while Abbe numbers were about a quarter too high, and absorption near the edge was often only half the measured."}, "notes": ["The onsets share the error of HSE06's gap. In our tests on 80 compounds of Cu or Ag, HSE06 missed the measured gap by 0.35 eV on average, and was usually too narrow.", "In our tests on five halides of Tl or Pb, HSE06's gap with the coupling was 0.4 to 1.0 eV narrower than the measured one.", "The remaining notes are on the crystal's structure and ground state.", "r²SCAN binds monovalent Cu in halides too weakly against divalent Cu and the metal, by 0.3 to 0.5 eV for each Cu atom in our tests against measurement. So it makes the real CuCl, CuBr and CuI unstable, and halides with less Cu too stable.", "r²SCAN+rVV10 puts Cu's and Ag's filled d levels too high, so such a compound's gap is typically 1 to 2 eV too narrow, and can close.", "With spin–orbit coupling a gap in r²SCAN+rVV10 is usually too narrow, so it needn't be nearer the real one than the gap without."], "caution": "Some of these results are doubtful; see the notes after them.", "structure": {"cell": {"a": 7.08, "c": 20.605}, "sites": [["Tl", "3a", 0, 0, 0], ["Cu", "6c", 0, 0, 0.2316], ["As", "3b", 0, 0, 0.5], ["Br", "18f", 0.0136, 0.373, 0.0916]], "relaxed_in": "r²SCAN+rVV10", "starting_structure": "a calculated one from the Alexandria database"}, "values": {"refractive_index_at_long_wavelengths": 2.38, "electronic_permittivity": 5.65, "refractive_index_at_589_nm": 2.69, "refractive_index_at_589_nm_by_polarisation": {"across c": 2.8, "along c": 2.45}, "birefringence_at_long_wavelengths": 0.216, "birefringence_at_589_nm": 0.358, "abbe_number": null, "onset_of_direct_absorption_at_1_per_μm_eV": 2.58, "onset_above_band_gap_eV": 0.02, "onset_of_direct_absorption_at_10_per_μm_eV": 2.69, "direct_absorption_at_589_nm_per_μm": 0, "efficiency_of_an_ideal_solar_cell_0.5_μm_thick_by_direct_absorption_percent": 11.0}, "ground_state": {"method": "r²SCAN+rVV10", "program": "dft", "energy_above_hull_meV_per_atom": 86, "magnetic_order": "none"}, "notes_on_the_results": {"notes": ["Every transition is moved up by 0.89 eV, which makes the least direct gap 2.56 eV, as in HSE06. That is also its band gap.", "The transition across r²SCAN+rVV10's least direct gap, at Γ, is allowed: its Kane energy 2|p|²/m is 1.27 eV, as a mean over polarisations (1.9 across c and 0.00 along c). That is summed over the 2 transitions within about 0.03 eV of the lowest.", "The polarisations' onsets lie close together: their spread, from where one reaches 1 per μm to where all do, is 0.05 eV.", "Up to 10 eV, the mean ε₂, smoothed by 0.1 eV, has peaks of 7.7 at 3.5 eV, 6.1 at 6.0 eV and 3.8 at 8.3 eV.", "The mean index rises by 0.5450 from 656 to 486 nm, for an Abbe number of 3.1, which doesn't count, since the crystal absorbs at or near those wavelengths.", "Sunlight (AM1.5G) offers 5.5 mA/cm² above the band gap of 2.56 eV, of which a film 500 nm thick on a mirror, with no reflection at its front, absorbs 5.3. With only the radiative loss of a perfect absorber with that gap, a film's efficiency would be 11.0%.", "Spin–orbit coupling, which is left out, narrows the least direct gap by 0.15 eV, and may move the onsets by as much."]}, "run_times": {"this_property": ["HSE06 single point with band energies (10 atoms, 50 k-points, bands at 2 k-points): 28 s on 16 vCPUs (Intel Xeon).", "r²SCAN+rVV10 single point with independent-particle optics (10 atoms, 4×4×4 k-mesh, 107 bands, k·p interpolation between the k-points): 56 s on 4 vCPUs (Intel Xeon).", "r²SCAN+rVV10 single point with independent-particle optics (10 atoms, 4×4×4 k-mesh, 1 k-point for the optics, 20 empty bands): 49 s on 4 vCPUs (Intel Xeon).", "Together these used 14 vCPU-minutes."]}}